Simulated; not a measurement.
{"formula": "Mg4In", "space_group": "I4/m", "property": "orbital make-up of the electronic states", "method": {"name": "r²SCAN, with Löwdin's projections of the states", "program": "our DFT code", "known_error": "In our tests on 61 crystals, our DFT code and VASP agreed within 0.05 eV on a centre and 1 point on a share nine times in ten, but another choice of orbitals often changes a share by 10 to 60% of itself, and typically moves a centre by 0.1 eV, or by 0.3 for an early metal's d and 0.7 for a metal's p."}, "notes": ["Our DFT code projects the states on free atoms' orbitals, made orthogonal by Löwdin's method, and our own script averages over energy, so counts and shares are approximate.", "A shell's centre is the mean energy of the middle 80% of its filled states, over all its element's atoms, and its marks are the means around their 10% and 90% points. Its count includes its share of the bonds, so a formally empty shell has one too.", "Energies are from the Fermi level, and states are counted down to −17 eV. A shell may have gaps between its marks, so its centre is a mean and needn't be a level. Weight in a distant band can pull a mark far out, and the centre too.", "Densities of states are of both spins, and are converged to about 5%, except beside narrow peaks and in dips. Those at the Fermi level are averaged over about 0.1 eV, so beside a steep edge they take in its tail.", "These states are calculated without spin–orbit coupling, which would split In 5p."], "caution": "Some of these results are doubtful; see the notes after them.", "values": {"filled_shells": {"In 5s": {"electrons_per_atom": 1.7, "centre_eV": -5.66, "lower_mark_eV": -7.6, "upper_mark_eV": -1.9}, "In 5p": {"electrons_per_atom": 3.6, "centre_eV": -2.65, "lower_mark_eV": -5.0, "upper_mark_eV": -0.6}}, "states_at_the_fermi_level_per_eV_per_atom": 0.38, "mean_states_per_eV_per_atom_in_ranges_from_the_fermi_level": {"−1.5 to 0 eV": 0.39, "−0.3 to 0 eV": 0.39, "0 to 0.3 eV": 0.36, "0 to 1.5 eV": 0.4}, "shares_at_the_fermi_level_percent": {"In 5p": 26, "In 5s": 4, "the rest": 70}, "states_at_the_fermi_level_per_eV_per_atom_of_its_element": {"In 5s": 0.067, "In 5p": 0.5}}, "structure": {"cell": {"a": 7.062, "c": 4.504}, "sites": [["Mg", "8h", 0.1989, 0.398, 0], ["In", "2a", 0, 0, 0]], "relaxed_in": "r²SCAN", "starting_structure": "a calculated one from the Alexandria database"}, "ground_state": {"method": "r²SCAN", "program": "our DFT code", "energy_above_hull_meV_per_atom": 18, "magnetic_order": "none"}, "notes_on_the_results": {"notes": ["Within 1.5 eV of the Fermi level the density of states, per eV and atom and averaged over about 0.1 eV, is highest (0.45) at +1.15 eV. Within 1.5 eV of the Fermi level it is lowest (0.33) at −1.35 eV.", "The rest of the states lies in shells that aren't named, such as most elements' outer s, or in no orbital, as between the atoms. At the Fermi level it is so large that the named shells are a poor description. Most metals' empty p shells aren't projected on, so their neighbours' counts and shares take in part of that weight."]}, "run_times": {"this_property": ["Our DFT code, r²SCAN single point with density of states (5 atoms, 9×9×9 k-mesh, 17×17×17 k-mesh for the density of states): 13 s on 16 vCPUs (AMD EPYC)."]}}